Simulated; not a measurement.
{"formula": "La2OS2", "space_group": "P2_1/c", "property": "band gap under pressure", "method": {"name": "r²SCAN, from cells of slightly less and more volume with the shape and atoms relaxed, at 0 K", "program": "dft", "known_error": "In our tests of r²SCAN on nine mostly stiff crystals without moments, the gap's dE/d ln V was on average 1.0 eV from the measured one and its dE/dP 7 meV per GPa, though a soft crystal's error per GPa can be many times that."}, "notes": ["The remaining notes are on the crystal's structure and ground state.", "The gap in r²SCAN is typically 20 to 30% too narrow, by our tests."], "caution": "Some of these results are doubtful; see the notes after them.", "structure": {"cell": {"a": 8.712, "b": 7.338, "c": 7.202, "beta": 98.09}, "sites": [["La", "4e", 0.083, 0.1306, 0.3098], ["La", "4e", 0.3606, 0.5558, 0.2474], ["O", "4e", 0.117, 0.0876, 0.65], ["S", "4e", 0.1717, 0.6522, 0.554], ["S", "4e", 0.421, 0.2269, 0.4731]], "relaxed_in": "r²SCAN", "starting_structure": "a calculated one from the Materials Project"}, "values": {"gap_slope_with_pressure_meV_per_GPa": -14.3, "gap_slope_with_log_volume_eV": 1.15, "least_direct_gap_slope_with_log_volume_eV": 0.73, "hydrostatic_bulk_modulus_GPa": 80.6}, "ground_state": {"method": "r²SCAN", "program": "dft", "energy_above_hull_meV_per_atom": 0, "band_gap_eV": 2.74, "magnetic_order": "none"}, "notes_on_the_results": {"notes": ["With 2% less and more volume (steps of 0.02 in ln V), and the shape and atoms relaxed, the pressure changes by +1.68 and −1.54 GPa, which is a bulk modulus of 80.6 GPa. Each 1% of volume changes a by 0.40%, b by 0.28% and c by 0.31%, and the angles too.", "The r²SCAN gap changes by −25 meV when squeezed and by +21 meV when stretched, so dE/d ln V is 1.15 eV and dE/dP is −14.3 meV per GPa.", "The least direct gap changes by −16 meV when squeezed and by +13 meV when stretched, so its dE/d ln V is 0.73 eV and its dE/dP is −9.1 meV per GPa.", "A slope of under 1 eV in the volume is within the method's error, so even its sign is unsure.", "The remaining notes are on the crystal's structure and ground state.", "Learned potentials relaxed some other structures of this formula and put them higher, and DFT didn't calculate them, so one may still be lower."]}, "run_times": {"this_property": ["r²SCAN relaxation in a fixed cell, 7 runs (20 atoms, 80 k-points): from 14 s (1 step) to 32 s (5 steps) on 16 vCPUs (AMD EPYC), summing to 2.8 min.", "r²SCAN single point with band energies, 3 runs (20 atoms, 24 k-points, bands at 35 k-points): 11 to 15 s each on 16 vCPUs (AMD EPYC), summing to 39 s.", "Together these used 55 vCPU-minutes."]}}